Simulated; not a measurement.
{"formula": "YPd2Au8", "space_group": "C2/m", "property": "relaxed structure and formation energy", "method": {"name": "r²SCAN", "program": "dft", "known_error": "On alloys and other crystals with few anions or none in our tests, it missed measured formation enthalpies by 0.05 eV per atom and volumes by 1.5% on average. Its competing phases and elements may have used any of our builds. Put on one zero, their energies agreed within 0.13 meV per atom in nine of ten, but about one magnetic run in fifty ended in another state."}, "notes": ["A learned potential took the relaxation's first steps, and DFT finished it. No distortion of lower symmetry was looked for, except any that an order of spins or orbitals brings, so the crystal may be unstable against one.", "The values with spin–orbit coupling rest on a further run, with no atom moved. All the others leave it out.", "The hull is built from a list of measured and predicted phases of these elements, in the same method. Most of those were relaxed by a learned potential and then loosely by DFT, which in a few left the potential's cell as it was.", "In our tests the cohesive energies of 22 transition metals missed by 0.4 eV per atom on average, and a compound carries its elements' errors in proportion.", "The states at the Fermi level are averaged over about 0.1 eV.", "A label such as Au1 counts that element's sites, in the structure's order.", "The formation energy is relative to hcp Y (ferromagnetic in r²SCAN, unlike the real metal; the moments lower that metal by about 40 meV per Y atom), fcc Pd (ferromagnetic in r²SCAN, unlike the real metal; the moments lower that metal by about 10 meV per Pd atom) and fcc Au.", "Our list of phases has no other structure of this formula, so none was compared."], "structure": {"cell": {"a": 15.092, "b": 4.106, "c": 6.518, "beta": 104.46}, "sites": [["Y", "2a", 0, 0, 0], ["Pd", "4i", 0.2744, 0, 0.3667], ["Au", "4i", 0.0973, 0, 0.4559], ["Au", "4i", 0.1845, 0, 0.9137], ["Au", "4i", 0.3586, 0, 0.8076], ["Au", "4i", 0.45, 0, 0.2805]], "relaxed_in": "r²SCAN", "before_relaxation": {"source": "a calculated one from the Alexandria database", "space_group": "C2/m", "cell": {"a": 15.148, "b": 4.153, "c": 6.597, "beta": 104.67}, "sites": [["Y", "2a", 0, 0, 0], ["Pd", "4i", 0.2741, 0, 0.3669], ["Au", "4i", 0.0967, 0, 0.4569], ["Au", "4i", 0.1846, 0, 0.9126], ["Au", "4i", 0.3592, 0, 0.8074], ["Au", "4i", 0.4501, 0, 0.2788]]}}, "values": {"formation_energy_eV_per_atom": -0.319, "energy_above_hull_meV_per_atom": 29, "cohesive_energy_eV_per_atom": 3.93, "band_gap_eV": 0.0, "states_at_fermi_level_per_eV_per_atom": 0.37, "unenhanced_sommerfeld_coefficient_mJ_per_K2_per_mol_of_atoms": 0.87, "density_g_per_cm3": 15.94, "volume_Å3_per_atom": 17.78, "magnetic_order": "none", "formation_energy_with_spin_orbit_eV_per_atom": -0.323, "band_gap_with_spin_orbit_eV": 0.0, "states_at_fermi_level_with_spin_orbit_per_eV_per_atom": 0.38, "dimensions_of_bonding": 3, "is_polar": false, "nearest_neighbours_Å": {"Pd–Au": 2.84, "Au–Au": 2.86, "Y–Au": 2.97}, "neighbours": {"Y": "12 Au (6 at 2.97, 2 at 2.98 and 4 at 3.00 Å) [cuboctahedron]", "Pd": "10 Au at 2.84 to 2.93 Å and 2 Pd at 2.90 Å [cuboctahedron]", "Au1": "8 Au at 2.86 to 3.13 Å, 3 Pd (2 at 2.86 and 1 at 2.87 Å) and 1 Y at 2.97 Å [cuboctahedron]", "Au2": "8 Au at 2.88 to 2.95 Å, 3 Pd (2 at 2.92 and 1 at 2.93 Å) and 1 Y at 2.98 Å [cuboctahedron]", "Au3": "3 Pd (1 at 2.84 and 2 at 2.90 Å), 7 Au at 2.86 to 3.08 Å and 2 Y at 3.00 Å [cuboctahedron]", "Au4": "1 Pd at 2.84 Å, 9 Au at 2.88 to 3.08 Å and 2 Y at 2.97 Å [cuboctahedron]"}, "lowest_mixture_of_other_formulas": [{"formula": "PdAu3", "space_group": "I4/mmm", "share_of_atoms": 0.404, "formation_energy_eV_per_atom": -0.092, "structure_is_from": "the Materials Project"}, {"formula": "YAu6", "space_group": "P4_2/ncm", "share_of_atoms": 0.353, "formation_energy_eV_per_atom": -0.448, "structure_is_by_analogy": true}, {"formula": "YPd2Au3", "space_group": "Imm2", "share_of_atoms": 0.242, "formation_energy_eV_per_atom": -0.63, "structure_is_by_analogy": true}], "energy_above_that_mixture_meV_per_atom": 29}, "notes_on_the_results": {"notes": ["The relaxed crystal is itself among the listed phases, one from Alexandria.", "No lower state came from starting with parallel or opposed spins."]}, "run_times": {"relaxation_and_ground_state": ["The learned potential PET-MAD, first guess at the structure, which DFT may not use (11 atoms): 8 s on 4 vCPUs (Intel Xeon).", "r²SCAN single point, 3 runs (11 atoms): from 11 s (200 k-points, light settings) to 25 s (192 k-points, light settings) on 4 vCPUs, summing to 61 s.", "r²SCAN single point, 9 runs: from 11 s (11 atoms, 200 k-points, spin-polarised, light settings) to 43 s (22 atoms, 100 k-points, spin-polarised, light settings) on 16 vCPUs, summing to 3.5 min.", "r²SCAN relaxation (11 atoms, 200 k-points, 6 steps): 13 s on 16 vCPUs (AMD EPYC).", "r²SCAN single point with band energies (11 atoms, 225 k-points, bands at 333 k-points): 17 s on 16 vCPUs (AMD EPYC).", "r²SCAN single point with density of states (11 atoms, 135 k-points, 1,080-point k-mesh for the density of states): 12 s on 16 vCPUs (Intel Xeon).", "r²SCAN+SOC single point with density of states (11 atoms, 135 k-points, 1,080-point k-mesh for the density of states): 48 s on 16 vCPUs (AMD EPYC).", "Together these used 85 vCPU-minutes."]}}